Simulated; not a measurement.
{"formula": "MgZnSe2", "space_group": "R3m", "property": "point defect", "of": {"defect": "N on Se's site", "site": ["Se", "3a", 0, 0, 0.6216]}, "method": {"name": "HSE06 supercell at one k-point, with the atoms held where r²SCAN+rVV10 left them after a search in PBEsol, and corrected for its size", "program": "VASP 6.6.1, with our DFT code for the band gap and the permittivities, and pydefect 0.10.1 for the correction", "known_error": "Only two deep acceptors' levels were checked, which were 0.06 and 0.13 eV deeper than measured; it binds localised holes less deeply than our study in r²SCAN, by up to 2 eV in the widest gaps."}, "notes": ["Charges from +3 to −1 were calculated, in a supercell of 48 atoms whose images lie 10.8 Å apart. There, at one mean-value k-point, away from Γ, VASP relaxed 17 defect structures with PBEsol, and then, with r²SCAN+rVV10, the best at each charge that the defect held. A relaxation stops, often at its first step in the second functional, once it is predicted to gain under 4 meV more in the first or 8 meV in the second, and that gain is counted. One that runs out of steps may have up to 50 meV left. The size correction (after Kumagai and Oba) uses a static permittivity of 7.7 to 8.2 by axis. Of two sites it is on the one that is lowest at a charge of −1, by 0.64 eV in PBEsol. Its other charges were started only there, and on another site its levels may differ.", "Only the nearest neighbours are listed, so longer bonds may be left out.", "The remaining notes are on the crystal's structure and ground state.", "The gap in r²SCAN+rVV10 is typically 20 to 30% too narrow, by our tests."], "caution": "Some of these results are doubtful; see the notes after them.", "structure": {"cell": {"a": 4.084, "c": 20.106}, "sites": [["Mg", "3a", 0, 0, 0], ["Zn", "3a", 0, 0, 0.5001], ["Se", "3a", 0, 0, 0.1279], ["Se", "3a", 0, 0, 0.6216]], "relaxed_in": "r²SCAN+rVV10", "starting_structure": "a calculated one from the Alexandria database"}, "values": {"host_band_gap_eV": 2.77, "stable_charges": [0, -1], "further_charges_may_be_stable": true, "transition_levels": [{"charges": "0/-1", "above_valence_band_eV": null, "below_conduction_band_eV": null}]}, "ground_state": {"method": "r²SCAN+rVV10", "program": "our DFT code", "energy_above_hull_meV_per_atom": 32, "magnetic_order": "none"}, "notes_on_the_results": {"notes": ["VASP then ran HSE06 on two of the defect's structures and on the perfect cell, with the atoms held. Those are the states that were stable in r²SCAN or might become so, and the hybrid hasn't tested any other charge. The valence-band top is the perfect cell's highest level, moved by r²SCAN's step from its k-point to the true top, and the gap of 2.8 eV is HSE06's by our DFT code.", "As the Fermi level rises through the gap, the defect's charge goes from 0 to −1. (0/−1) isn't settled: at a charge of 0, the study in r²SCAN, with self-interaction taken out, traps its hole, and the hybrid binds it less than that study does, and by under 0.6 eV if at all, on a structure from that study. It isn't known whether the defect can turn positive.", "Counting from the valence-band top, the study from r²SCAN+rVV10's energies, in the same gap, has (0/−1) at 0.55 eV. That study's energy at a charge of 0 isn't plain r²SCAN's, whose self-interaction tends to spread a carrier. The trapped hole's energy is taken from its orbital, as calculated in the same structure without that carrier.", "At a charge of −1, it has 1 Zn at 1.94 Å and 3 Mg at 2.01 Å, where Se had 1 Zn at 2.44 Å and 3 Mg at 2.53 Å.", "With self-interaction taken out, the study in r²SCAN traps a hole 0.55 eV from the valence-band top, at a charge of 0. Methods can differ by half an eV or more on such a carrier, even on one structure.", "These further numbers aren't settled. A state at a charge of 0 isn't counted, since a carrier is bound less than in r²SCAN with its self-interaction taken out. If it is counted, then by HSE06's own states, at 0 and −1, (0/−1) lies 0.20 eV above the valence-band top. The energy of so spread a hole depends on the cell. At its one k-point, the perfect crystal's highest filled level lies 0.10 eV below the valence-band top, and the hole gains up to 0.11 eV by exchange with itself.", "No starting structure put a second hole into the first one's distortion, so a state with two may lie lower than any here, which would deepen its level or add one.", "HSE06 often makes so wide a gap too narrow, by a few tenths of an eV or, in the widest, by over 2 eV, so levels may lie further from one edge or both than is given, and one just inside the true gap may be missed.", "The remaining notes are on the crystal's structure and ground state.", "Another structure of this formula, one from Alexandria in space group Pna2_1, lies 8 meV per atom below the crystal."]}, "run_times": {"this_property": ["Our DFT code, r²SCAN single point, 2 runs (4 atoms): 5 s (108 k-points) and 8 s (500 k-points) on 4 vCPUs (AMD EPYC).", "Our DFT code, r²SCAN single point with band energies, 2 runs (4 atoms, 108 k-points): 4 s (bands at 3 k-points) and 6 s (bands at 68 k-points) on 4 vCPUs (AMD EPYC).", "Our DFT code, HSE06 single point (4 atoms, 108 k-points): 12 s on 16 vCPUs (AMD EPYC).", "Our DFT code, r²SCAN single point with band energies (4 atoms, 196 k-points, bands at 4 k-points): 4 s on 4 vCPUs (AMD EPYC).", "Our DFT code, r²SCAN DFPT Γ-point phonons, permittivity and Born charges with their ground state (4 atoms, 196 k-points, further k-points of its own for the field's response): 30 s on 4 vCPUs (AMD EPYC).", "pydefect, finite-size charge corrections, 27 runs: 2 to 3 s each on 4 vCPUs, summing to 61 s.", "Its runs, timed or not, include those on the perfect crystal, and the semilocal search for the defect's structures."]}}